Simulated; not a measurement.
{"what": "Modifying a surface, as before an etch: OH replaced by Br, on a rearranged form of amorphous Ta₂O₅ with OH", "coverage": "2 exchanges in the cell, which is 1.6 per nm²", "series": "The coverage changes, through 1, 2, 3 and 4 in the cell.", "method": "Plane-wave PAW DFT in our DFT code, with a smooth cutoff centred on 570 eV, a Γ-centred 2×2 mesh, a dipole correction, and Gaussian smearing of 0.02 eV, extrapolated to zero. Slabs and gases were relaxed in r²SCAN+rVV10. RPBE, rev-vdW-DF2 and HSE06 are single points on the r²SCAN+rVV10 structures and lattice, and of those only rev-vdW-DF2 has dispersion. The cell keeps the untreated lattice, so a modified layer can be strained. Energies have no zero-point, thermal or spin–orbit terms, and none is a barrier. Each slab's energy had a search for lower electronic states, spin-polarised ones included (a lighter one in HSE06). Each gas is the lowest of a few shapes, in each functional's own lowest spin, which needn't be the measured ground state.", "starting_surface": "Ta₂₄H₁₂O₆₆, over 127.0 Å². The slab was cut from a glass that the learned potential PET-MAD-S 1.6 quenched from the melt, and that r²SCAN+rVV10 relaxed to zero stress. Its lower part is held, and carries three split water molecules. That potential placed the water, and annealed the slab, and r²SCAN+rVV10 then chose among several forms. This is one patch of 1.3 nm² of one glass, whose sites differ from each other and from other patches'. All that, and any count in its name, describes the surface as it was first made. A further search with nothing added, on learned potentials and then in DFT, found a rearranged form, which is the start here. Its energy against the first, in eV a cell, is -1.00 in r²SCAN+rVV10, -0.46 in RPBE and -0.94 in rev-vdW-DF2. Back bonds broken: 5 Ta–O. New ones: 2 Ta–O. It has 2 fewer OH and 1 more H₂O. Some H has gone into the slab, down to 3.2 Å under the first form's top cation. Atoms other than H, N, O, S and halogens that lie over 1.2 Å from the first places that they best match: 1 Ta (up to 2.4 Å). A real surface needn't have this form.", "search": "Basin hopping with short anneals, on the learned potentials PET-MAD-XS and PET-MAD-S (1.6), which have no spin, tried 5,293 structures, with the added atoms on the surface, in its bonds and beneath it. The lowest from a search that began on the surface as it was first made was a start and a candidate too. The lowest structures with other added elements were also tried here, first on a learned potential. The surface's own atoms could move, but none was added or lost beyond the exchange, which fixes only the net composition. A structure didn't count if a molecule had come off (but for a hydride that hydrogen bonds hold), if two like added atoms had bonded, if one lay among the held atoms, or if it stood over 6 Å above the starting top. DFT calculated 17 of them and relaxed 9, with PET-MAD-S choosing the optimiser's steps. The lowest in this cell needn't be the real surface's form, nor one that it can reach.", "known_errors": "This surface's values haven't been checked against measurements. On elemental metals, r²SCAN+rVV10 overbound 14 measured adatoms by a mean 12% of their bonds (0.41 eV), and RPBE erred by 5%. Against nine measured enthalpies of reactions among main-group gases, the bare electronic energies were off by a mean 2% (0.16 eV) in r²SCAN+rVV10, 8% in RPBE, 5% in rev-vdW-DF2 and 2% in HSE06. Against four of tungsten's fluorides, which also lack spin–orbit coupling, r²SCAN+rVV10 overbound by a mean 7% (0.9 eV). Removal energies haven't been checked against measurements, and aren't etch rates. They can jump by several eV between coverages, with how well the hole heals. Of about 1,600 whose remaining atoms another calculation also reached, a fifth were over 10% lower with the rest in its lowest known form. RPBE's removal energies can be far below the others'. In one test each on Si, TiN and HfO₂, relaxing the slabs in RPBE at its own volume raised them by 1, 5 and 19% (up to 0.65 eV), which closed under a fifth of that difference. A second search, twice as hard and from another seed, ended over 0.05 eV a cell above or below the first in 3 of 78 plain overlayers, and in 33 of 76 rebuilt layers. Those 33 differed by a median 3% of the mean reaction energy (0.04 eV), and four by over 10%. On the same structures and one k-point, VASP differed from our DFT code by a mean 0.7% in both 173 reaction energies (0.01 eV) and 100 removal energies (0.03 eV).", "lowest_structure_in_r²SCAN+rVV10": "The added atoms lie on the surface, and break none of its back bonds.", "reaction_energies_eV (negative is downhill)": [{"reaction": "OH(surface) + HBr(g) → Br(surface) + H₂O(g)", "mean_from_the_starting_surface": {"r²SCAN+rVV10": -0.24, "RPBE": -0.19, "rev-vdW-DF2": -0.21, "HSE06": -0.23}, "methods_on_its_sign": "they agree", "mean_from_1_to_2_in_the_cell": {"r²SCAN+rVV10": -0.22, "RPBE": -0.17, "rev-vdW-DF2": -0.19, "HSE06": -0.19}}, {"reaction": "OH(surface) + 1/2 Br₂(g) → Br(surface) + 1/2 O₂(g) + 1/2 H₂(g)", "mean_from_the_starting_surface": {"r²SCAN+rVV10": 1.72, "RPBE": 1.7, "rev-vdW-DF2": 1.77, "HSE06": 1.85}, "methods_on_its_sign": "they agree"}], "the_modified_layer": {"about": "All in r²SCAN+rVV10, as means over each group. For the surface's own atoms, two numbers are the values before and after the modification. Bonds are judged by distance. A back bond joins two of the starting surface's atoms, other than H and terminal groups, and counts as broken once it's 25% longer or another atom has gone into it. ICOHP (more negative for a stronger covalent bond, and not a bond energy) and the bond order ICOBI come from our DFT code's own, still provisional projection, and compare only between bonds of the same elements. Bader's charges are left out where their basins are in doubt. Löwdin's depend on the projection, and show only trends.", "added_atoms": [{"atoms": "2 Br, bonded to 1 Ta", "height_over_those_Å": 1.95, "Bader_charge_e": -0.57, "Löwdin_charge_e": -0.32, "Br–Ta": {"length_Å": 2.528, "ICOHP_eV": -4.42, "ICOBI": 0.82}}], "lowest_and_highest_added_atom_over_the_starting_top_Å": [-2.4, -0.02], "mean_distance_to_the_nearest_like_added_atom_Å": {"Br": 4.15}, "the_surface's_atoms": [{"atoms": "2 Ta, bonded to 1 Br of the added atoms", "rise_Å": -0.04, "Bader_charge_e": [3.07, 2.97], "change_of_Löwdin_charge_e": -0.12, "back_bonds_an_atom": {"before": 4.5, "kept": 4.5}, "kept_back_bonds": {"to": "O", "length_Å": [2.008, 1.984], "ICOHP_eV": [-5.82, -6.08], "ICOBI": [0.699, 0.752]}}], "broken_back_bonds_in_the_cell": 0}, "levels_eV": {"about": "The edges are the highest filled and lowest empty levels on the mesh, from the vacuum over the top face. The whole slab's are often states of its untreated back, so the upper half's take only levels with a third or more of their weight above about the starting slab's middle, and can jump by 1 eV or more as a level crosses that share. They are a thin slab's, which may be surface states, and aren't the bulk's ionisation energy or electron affinity.", "edges": {"r²SCAN+rVV10": {"before": {"whole_slab": [-7.5, -3.76], "upper_half": [-7.5, -3.62]}, "after": {"whole_slab": [-7.39, -4.26], "upper_half": [-7.39, -4.13]}}, "HSE06": {"before": {"whole_slab": [-8.31, -3.5], "upper_half": [-8.31, -3.35]}, "after": {"whole_slab": [-7.92, -4.0], "upper_half": [-7.92, -3.85]}}}, "rise_of_the_vacuum_level_over_the_held_atoms'_potential": {"r²SCAN+rVV10": 0.48, "RPBE": 0.48, "rev-vdW-DF2": 0.44, "HSE06": 0.47}}, "other_structures": {"others_that_r²SCAN+rVV10_relaxed_to_within_0.01_to_0.2_eV_a_cell": 1, "some_with_other_sites_or_bonds (which needn't be the next lowest)": [{"r²SCAN+rVV10_energy_above_this_one_eV_a_cell": 0.35, "added_atoms": "2 Br bonded to 1 Ta. Broken bonds of the surface's own: 3. New ones: 1."}]}, "structure": {"about": "Relaxed in r²SCAN+rVV10, in Cartesian Å, and without its 66 deepest atoms.", "cell": [[11.128, 0.0, 0.0], [-0.443, 11.412, 0.0], [0.0, 0.0, 32.0]], "added": ["Br 4.62 0.32 14.53", "Br 0.82 11.21 12.15"], "others": ["H 6.96 10.85 14.62", "O 6.97 10.62 13.69", "H 8.27 11.00 12.77", "Ta 5.42 10.90 12.52", "O 4.59 9.11 12.45", "H 9.72 11.29 12.07", "O 8.76 11.27 11.94", "O 6.60 1.25 11.86", "O 5.69 6.82 11.40", "O 3.89 11.41 11.37", "O 8.44 6.01 11.25", "O 6.53 10.13 11.11", "O 0.24 6.67 11.00", "O 6.57 4.01 10.97", "Ta 4.18 8.03 10.97", "O 3.03 6.44 10.94", "O 8.95 8.74 10.84", "O 2.59 9.07 10.61", "O 9.13 2.86 10.56", "Ta 7.18 2.21 10.40", "Ta 6.76 5.74 10.39", "Ta 2.52 10.93 10.26", "Ta 9.65 7.11 10.22", "Ta 8.09 10.36 10.09", "Ta 1.57 5.78 9.97", "O 0.84 3.91 9.92", "O 2.52 1.40 9.74", "O 9.86 11.09 9.63", "O 7.83 0.66 9.48", "O 4.87 8.61 9.33", "O 5.63 2.28 9.21", "O 10.08 5.39 9.15"]}, "run_times": ["r²SCAN+rVV10 relaxation of the starting surface in our DFT code, with other functionals' single points, 2 runs (102 atoms): 768 to 1,795 s each on 16 vCPUs (AMD EPYC, AMD EPYC 9755).", "r²SCAN+rVV10 relaxations of a gas in our DFT code, with other functionals' single points, 5 runs (2 to 3 atoms): 29 to 800 s each on 8 vCPUs (AMD EPYC).", "r²SCAN+rVV10 relaxations with the treatment undone, in our DFT code (102 atoms): 892 s on 16 vCPUs (AMD EPYC 9755).", "HSE06 single points in our DFT code, from r²SCAN+rVV10's states, 2 runs (100 to 102 atoms): 68 to 71 s each on one H100.", "basin hopping on the learned potentials PET-MAD-XS and PET-MAD-S (1.6), 2 runs (100 atoms): 849 to 999 s each on 16 vCPUs (AMD EPYC, Intel Xeon).", "r²SCAN+rVV10 relaxations of a coverage's candidates in our DFT code, with other functionals' single points (100 atoms): 5,484 s on 16 vCPUs (AMD EPYC 9755).", "relaxations with a learned potential, and not DFT, 3 runs (100 atoms): 1 to 2 s each on one shared H100.", "a look for atoms to remove, on the learned potential PET-MAD-S (1.6): 1 s on 16 vCPUs (AMD EPYC 9755)."]}